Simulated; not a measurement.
{"series": "Guests making the same hops into vacancies of amorphous Ru₇₀Ta₃₀, in which only the guest changes", "guest": "Be", "host": "amorphous Ru₇₀Ta₃₀", "what": "One Be atom on a site of Ru, hopping into a vacancy of that site's element beside it. A real glass needn't diffuse by vacancies, which can close up, above all when it's warm.", "method": "Plane-wave PAW DFT in our DFT code, in neutral cells at the host's own lattice, with a Gaussian smearing of 0.1 eV and no vibrational terms. r²SCAN relaxed the atoms to about 0.025 eV/Å, and ran climbing-image elastic bands to 0.06, at the one k-point (¼, ¼, ¼) and without the program's default test that a top has only one unstable direction. Its energies are single points with a search for lower electronic states, on a shifted 2×2×2 mesh, with a smooth cutoff centred on 510 eV, and are extrapolated to no smearing. PBEsol and RPBE have the same structures, scaled to the host's volume in that functional, with no relaxation or search of their own, so a very low barrier can come out negative. They start from r²SCAN's state, or for a foreign guest from V to Ni afresh, with a moment on it.", "search": "The learned potential PET-MAD-S 1.6 tried 24 random vacancies, each with up to three of its nearest like atoms. 16 stayed open at both ends of a hop with a barrier, and each took its easiest such hop. r²SCAN ran 12 of them for the host's own atom, and these are among those that it confirmed. So they aren't a fair sample of all its sites, and probably favour that atom over a guest. A guest starts from that atom's band. The potential also relaxed three bowed paths for it, and r²SCAN ran the lowest that went another way, if that was about as low. Other neighbours' hops, and the vacancy's way back round the guest, weren't tried.", "definitions": "The substitution energy is that of exchanging a host atom for the guest, with both elements as reservoirs. It and the binding count from any lower state to which the host relaxed once its atom was put back (host_settled_by_eV). A vacancy's formation energy is against its own element too. The binding is positive where the guest makes the vacancy cheaper to form. The barrier is the path's top over its start. The activation over the host's own atom is the guest's barrier, less that atom's on the same hop and less the binding. An element's reference is its crystal, relaxed in each functional: hexagonal close-packed Be; hexagonal close-packed Ru. A rate is (kT/h) exp(−barrier/kT), with that prefactor assumed, for a guest that is already at the start. It ignores the hop back, and so is no rate of diffusion. Neighbours lie within 0.45 Å of the sum of the two covalent radii. Charges and volumes are Bader's, and are null where the program warned of unstable basins at or beside the guest, and for Be, whose charges proved erratic. Moments are Hirshfeld's, and in a host that is otherwise no magnet a small one on the cell alone may be an artefact. atoms_near lists those within 3.6 Å of the guest, by their x, y and z from it in Å. band is at the one k-point, and gives each image's distance of the guest from its start in Å, and its energy in eV. Of the other bands, an unfinished one was usually stopped as too high, so its top is no saddle, and one to no well ends under 0.05 eV below its top. band's_warnings are the program's own codes. estimated_change_at_a_relaxed_volume_eV comes from the pressures and the bulk modulus, and isn't included in any value.", "lab_check": "This missed its check. In 14 cases in glasses of metals alone, changes between guests in the main method's mean activation over the host's own atom were set against those in measured activation energies of diffusion (Hahn et al., 1987; Dörner and Mehrer, 1991; Sharma et al., 1994; Faupel et al., 2003). They were off by a mean of 0.28 eV, or 99% of their measured size, and 3 of the 6 over 0.3 eV had the right sign. No barrier, binding, substitution energy or vacancy's energy was checked by itself.", "known_errors": "Sites differ, and one guest's barriers in one host scatter by a median 60% of their mean. A missed path leaves a barrier too high. Twice as many bowed paths from another seed moved 48 barriers by a mean of 0.000 eV (0.0% of their mean size). Going from the one k-point to the mesh moved 1309 barriers of voids and vacancies by a mean of 0.05 eV (5% of their mean size), and a 3×3×3 mesh then moved 16 voids' barriers by a mean of 0.02 eV (1% of their mean size). VASP's r²SCAN, on the same structures, differed from 23 barriers by a mean of 0.005 eV (0.5% of their mean size). The test of a top's order left 13 voids' barriers unchanged, 12 of them in metallic glasses. Three more, in trial cells of nitrides, gave no comparison, as the repeat found a lower start. No larger cell was tried.", "the_host": {"cells": "3 periodic cells with no surface, chosen from four or five for a low energy and no strong Bragg peak, though so small a cell can be partly ordered or demixed. Learned potentials quenched them from the melt (NEP89, under 1 GPa, at about 100 K/ps; PET-MAD-S 1.6 at about 60 K/ps). The learned PET-MAD-S 1.6 annealed each briefly and kept whichever of 460 or more local disturbances, swaps of unlike atoms among them, lowered it, and r²SCAN relaxed it to about zero stress. Such a glass can still settle further, and a deposited film can be more porous, less pure or crystalline.", "atoms_in_a_cell": {"Ru": 70, "Ta": 30}, "in_r²SCAN_without_spin": {"density_g_cm3": 13.65, "one_cell's_rough_bulk_modulus_GPa": 280, "states_at_the_Fermi_level_per_eV_and_atom": 0.82, "mean_Bader_charges_e": {"Ru": -0.55, "Ta": 1.28}}}, "over_the_hops": {"on_Ru_sites": {"substitution_energy_eV": {"count": 4, "mean": {"r²SCAN": -0.35, "PBEsol": -0.35, "RPBE": -0.34}, "r²SCAN's_range": [-0.73, 0.08], "r²SCAN's_standard_error": 0.17, "methods'_agreement_beyond_0.05_eV": {"on_each_member's_sign": {"agree": 4, "disagree": 0}, "on_each_pair's_order": {"agree": 5, "disagree": 0, "too_close_to_tell": 1}}}, "binding_to_the_vacancy_eV": {"count": 4, "mean": {"r²SCAN": -0.02, "PBEsol": 0.02, "RPBE": 0.0}, "r²SCAN's_range": [-0.1, 0.03], "r²SCAN's_standard_error": 0.03, "methods'_agreement_beyond_0.05_eV": {"on_each_member's_sign": {"agree": 1, "disagree": 0, "too_close_to_tell": 3}, "on_each_pair's_order": {"agree": 3, "disagree": 0, "too_close_to_tell": 3}}}, "barrier_eV": {"count": 4, "mean": {"r²SCAN": 0.38, "PBEsol": 0.37, "RPBE": 0.35}, "r²SCAN's_range": [0.21, 0.53], "r²SCAN's_standard_error": 0.07, "methods'_agreement_beyond_0.05_eV": {"on_each_member's_sign": {"agree": 4, "disagree": 0}, "on_each_pair's_order": {"agree": 5, "disagree": 0, "too_close_to_tell": 1}}}, "activation_over_the_host's_own_atom_eV": {"count": 4, "mean": {"r²SCAN": -0.08, "PBEsol": -0.05, "RPBE": -0.04}, "r²SCAN's_range": [-0.22, 0.2], "r²SCAN's_standard_error": 0.1, "methods'_agreement_beyond_0.05_eV": {"on_each_member's_sign": {"agree": 3, "disagree": 0, "too_close_to_tell": 1}, "on_each_pair's_order": {"agree": 5, "disagree": 0, "too_close_to_tell": 1}}}}}, "hops": [{"hop": 1, "cell": 1, "between_sites_of": "Ru", "barrier_eV": {"r²SCAN": 0.33, "PBEsol": 0.32, "RPBE": 0.29}, "end_over_start_eV": {"r²SCAN": -1.34, "PBEsol": -1.35, "RPBE": -1.28}, "substitution_energy_eV": {"r²SCAN": -0.37, "PBEsol": -0.33, "RPBE": -0.34}, "binding_to_the_vacancy_eV": {"r²SCAN": 0.03, "PBEsol": 0.09, "RPBE": 0.04}, "activation_over_the_host's_own_atom_eV": {"r²SCAN": 0.2, "PBEsol": 0.11, "RPBE": 0.18}, "barrier_of_the_host's_own_atom_eV": {"r²SCAN": 0.1, "PBEsol": 0.12, "RPBE": 0.08}, "vacancy's_formation_energy_with_no_guest_eV": {"r²SCAN": 2.26, "PBEsol": 2.39, "RPBE": 2.13}, "log10_of_the_hop's_rate_per_s": {"100 °C": {"r²SCAN": 8.5, "PBEsol": 8.6, "RPBE": 8.9, "spread": 0.4}, "400 °C": {"r²SCAN": 10.7, "PBEsol": 10.8, "RPBE": 10.9, "spread": 0.2}}, "in_r²SCAN": {"with_no_vacancy": {"distance_from_the_site_Å": 0.1, "neighbours": {"Ru": {"count": 6, "shortest_Å": 2.29, "mean_Å": 2.5}, "Ta": {"count": 4, "shortest_Å": 2.59, "mean_Å": 2.82}}, "charge_e": null, "moment_μB": 0.0}, "at_the_start": {"neighbours": {"Ru": {"count": 5, "shortest_Å": 2.28, "mean_Å": 2.48}, "Ta": {"count": 4, "shortest_Å": 2.63, "mean_Å": 2.83}}, "charge_e": null, "moment_μB": 0.0, "atoms_near": "Ru -1.46 1.24 1.24; Ru 2.20 -0.48 0.46; Ru -0.74 1.83 -1.52; Ru -2.44 -0.24 -0.67; Ta -0.63 -1.08 -2.32; Ta 1.20 2.39 -0.02; Ru 1.98 0.60 -1.83; Ta 0.19 -2.89 0.01; Ta 1.48 1.10 2.49; Ru 1.78 -2.01 -1.72; Ta -2.18 -1.55 1.76"}, "at_the_top": {"neighbours": {"Ru": {"count": 3, "shortest_Å": 2.18, "mean_Å": 2.37}, "Ta": {"count": 4, "shortest_Å": 2.66, "mean_Å": 2.81}}, "charge_e": null, "moment_μB": 0.0, "atoms_near": "Ru 2.07 -0.14 -0.68; Ru -1.57 1.61 0.05; Ta 1.61 1.52 1.47; Ta -2.26 -1.26 0.63; Ru -0.87 0.78 2.41; Ta 0.22 -2.57 -1.14; Ru -2.51 0.13 -1.80; Ta 1.16 2.64 -1.14; Ta -0.49 -0.55 -3.26; Ru -0.75 2.20 -2.69; Ru -0.45 -3.39 0.98"}, "moving_most_across_the_top": "the guest", "at_the_end": {"neighbours": {"Ru": {"count": 7, "shortest_Å": 2.4, "mean_Å": 2.53}, "Ta": {"count": 4, "shortest_Å": 2.75, "mean_Å": 2.86}}, "charge_e": null, "moment_μB": 0.0}, "jump_Å": 2.85, "neighbours_left_behind": 6, "other_atoms_that_moved_over_1_Å": ["Ru 1.7"], "band": [[0.0, 0.0], [0.6, 0.17], [1.2, 0.31], [2.0, -0.15], [2.7, -0.96], [2.9, -1.09], [2.9, -1.35]], "moved_with_spin": false, "rise_in_the_cell's_pressure_from_start_to_top_GPa": -0.02, "estimated_change_at_a_relaxed_volume_eV": {"barrier": 0.0}}, "notes_on_the_results": {"doubts": ["At the end, a host atom lies over 1 Å from its place in the hop of the host's own atom."]}}, {"hop": 2, "cell": 1, "between_sites_of": "Ru", "barrier_eV": {"r²SCAN": 0.53, "PBEsol": 0.48, "RPBE": 0.49}, "end_over_start_eV": {"r²SCAN": -0.14, "PBEsol": -0.17, "RPBE": -0.11}, "substitution_energy_eV": {"r²SCAN": 0.08, "PBEsol": 0.07, "RPBE": 0.06}, "binding_to_the_vacancy_eV": {"r²SCAN": -0.1, "PBEsol": -0.1, "RPBE": -0.09}, "activation_over_the_host's_own_atom_eV": {"r²SCAN": -0.09, "PBEsol": -0.01, "RPBE": -0.02}, "barrier_of_the_host's_own_atom_eV": {"r²SCAN": 0.73, "PBEsol": 0.59, "RPBE": 0.6}, "vacancy's_formation_energy_with_no_guest_eV": {"r²SCAN": 1.23, "PBEsol": 1.34, "RPBE": 1.17}, "log10_of_the_hop's_rate_per_s": {"100 °C": {"r²SCAN": 5.7, "PBEsol": 6.5, "RPBE": 6.2, "spread": 0.8}, "400 °C": {"r²SCAN": 9.2, "PBEsol": 9.6, "RPBE": 9.5, "spread": 0.4}}, "in_r²SCAN": {"with_no_vacancy": {"distance_from_the_site_Å": 0.3, "neighbours": {"Ru": {"count": 7, "shortest_Å": 2.4, "mean_Å": 2.63}, "Ta": {"count": 3, "shortest_Å": 2.55, "mean_Å": 2.6}}, "charge_e": null, "moment_μB": 0.0}, "at_the_start": {"neighbours": {"Ru": {"count": 6, "shortest_Å": 2.38, "mean_Å": 2.6}, "Ta": {"count": 3, "shortest_Å": 2.61, "mean_Å": 2.63}}, "charge_e": null, "moment_μB": 0.0, "atoms_near": "Ru 2.00 -1.23 0.43; Ru -1.04 2.02 0.99; Ru -2.19 -0.40 1.14; Ta 1.52 1.90 0.96; Ta -2.01 -0.69 -1.56; Ta -0.34 -2.14 1.52; Ru 0.16 0.14 2.64; Ru 0.15 -2.50 -1.12; Ru 1.66 -0.77 -2.17; Ru 3.01 1.00 -0.85; Ru -0.77 0.76 -3.26"}, "at_the_top": {"neighbours": {"Ru": {"count": 3, "shortest_Å": 2.4, "mean_Å": 2.49}, "Ta": {"count": 2, "shortest_Å": 2.56, "mean_Å": 2.65}}, "charge_e": null, "moment_μB": 0.0, "atoms_near": "Ru -0.51 1.34 1.93; Ru -0.18 0.05 -2.46; Ta -1.70 -1.52 -1.16; Ru -1.56 -1.24 1.67; Ta 1.96 0.96 1.66; Ru -2.68 0.87 0.70; Ru 2.14 -1.46 -1.60; Ta -2.15 1.70 -1.55; Ru 0.60 -3.07 -0.43; Ta 2.00 1.21 -2.20; Ru 2.70 -1.94 0.83; Ta 0.53 -2.51 2.30; Ru 3.55 0.34 -0.32"}, "moving_most_across_the_top": "the guest", "at_the_end": {"neighbours": {"Ru": {"count": 6, "shortest_Å": 2.38, "mean_Å": 2.57}, "Ta": {"count": 3, "shortest_Å": 2.68, "mean_Å": 2.7}}, "charge_e": null, "moment_μB": 0.0}, "jump_Å": 2.68, "neighbours_left_behind": 7, "other_atoms_that_moved_over_1_Å": [], "band": [[0.0, 0.0], [0.1, 0.12], [0.3, 0.31], [0.6, 0.4], [1.1, 0.48], [1.3, 0.46], [1.9, 0.38], [2.2, 0.21], [2.5, -0.06], [2.6, -0.17], [2.7, -0.23]], "moved_with_spin": false, "rise_in_the_cell's_pressure_from_start_to_top_GPa": 0.09, "estimated_change_at_a_relaxed_volume_eV": {"barrier": 0.01}}}, {"hop": 3, "cell": 2, "between_sites_of": "Ru", "barrier_eV": {"r²SCAN": 0.46, "PBEsol": 0.51, "RPBE": 0.44}, "end_over_start_eV": {"r²SCAN": -0.41, "PBEsol": -0.6, "RPBE": -0.39}, "substitution_energy_eV": {"r²SCAN": -0.37, "PBEsol": -0.41, "RPBE": -0.39}, "binding_to_the_vacancy_eV": {"r²SCAN": -0.01, "PBEsol": 0.05, "RPBE": 0.01}, "activation_over_the_host's_own_atom_eV": {"r²SCAN": -0.22, "PBEsol": -0.1, "RPBE": -0.14}, "barrier_of_the_host's_own_atom_eV": {"r²SCAN": 0.7, "PBEsol": 0.56, "RPBE": 0.57}, "vacancy's_formation_energy_with_no_guest_eV": {"r²SCAN": 2.41, "PBEsol": 2.62, "RPBE": 2.3}, "log10_of_the_hop's_rate_per_s": {"100 °C": {"r²SCAN": 6.6, "PBEsol": 6.0, "RPBE": 6.9, "spread": 0.9}, "400 °C": {"r²SCAN": 9.7, "PBEsol": 9.3, "RPBE": 9.8, "spread": 0.5}}, "in_r²SCAN": {"with_no_vacancy": {"distance_from_the_site_Å": 0.2, "neighbours": {"Ru": {"count": 8, "shortest_Å": 2.32, "mean_Å": 2.48}, "Ta": {"count": 2, "shortest_Å": 2.69, "mean_Å": 2.85}}, "charge_e": null, "moment_μB": 0.0}, "at_the_start": {"neighbours": {"Ru": {"count": 7, "shortest_Å": 2.31, "mean_Å": 2.46}, "Ta": {"count": 1, "shortest_Å": 2.65, "mean_Å": 2.65}}, "charge_e": null, "moment_μB": 0.0, "atoms_near": "Ru -1.79 -0.38 1.42; Ru 0.86 -1.06 1.96; Ru 2.38 0.00 -0.14; Ru 0.81 -0.34 -2.25; Ru -1.33 -1.50 -1.39; Ru -0.74 2.09 1.26; Ta 0.91 2.27 -1.02; Ru 1.18 -2.40 -0.44; Ta 1.84 1.54 2.03; Ta -1.58 1.15 -2.59; Ta -1.18 -2.96 0.80"}, "at_the_top": {"neighbours": {"Ru": {"count": 5, "shortest_Å": 2.3, "mean_Å": 2.47}, "Ta": {"count": 2, "shortest_Å": 2.59, "mean_Å": 2.63}}, "charge_e": null, "moment_μB": 0.0, "atoms_near": "Ru -0.27 -2.09 -0.92; Ru 0.34 1.63 1.63; Ru -0.93 -1.01 1.95; Ru -0.47 2.39 -0.74; Ta -0.54 0.43 -2.50; Ta 1.96 1.62 -0.78; Ru 1.78 -0.95 -1.94; Ru -2.29 1.50 0.87; Ru 1.58 -1.68 1.78; Ru 3.37 -0.65 0.07"}, "moving_most_across_the_top": "the guest", "at_the_end": {"neighbours": {"Ru": {"count": 6, "shortest_Å": 2.36, "mean_Å": 2.58}, "Ta": {"count": 3, "shortest_Å": 2.72, "mean_Å": 2.78}}, "charge_e": null, "moment_μB": 0.0}, "jump_Å": 2.43, "neighbours_left_behind": 5, "other_atoms_that_moved_over_1_Å": [], "band": [[0.0, 0.0], [0.2, 0.11], [0.7, 0.33], [1.3, 0.42], [2.0, 0.39], [2.3, 0.34], [2.7, 0.17], [2.7, 0.13], [2.6, -0.05], [2.5, -0.21], [2.4, -0.28]], "moved_with_spin": false, "rise_in_the_cell's_pressure_from_start_to_top_GPa": 0.03, "estimated_change_at_a_relaxed_volume_eV": {"barrier": 0.0}}}, {"hop": 4, "cell": 3, "between_sites_of": "Ru", "barrier_eV": {"r²SCAN": 0.21, "PBEsol": 0.19, "RPBE": 0.18}, "end_over_start_eV": {"r²SCAN": -0.04, "PBEsol": -0.12, "RPBE": -0.05}, "substitution_energy_eV": {"r²SCAN": -0.73, "PBEsol": -0.72, "RPBE": -0.68}, "binding_to_the_vacancy_eV": {"r²SCAN": 0.02, "PBEsol": 0.05, "RPBE": 0.03}, "activation_over_the_host's_own_atom_eV": {"r²SCAN": -0.2, "PBEsol": -0.19, "RPBE": -0.18}, "barrier_of_the_host's_own_atom_eV": {"r²SCAN": 0.39, "PBEsol": 0.33, "RPBE": 0.33}, "vacancy's_formation_energy_with_no_guest_eV": {"r²SCAN": 1.48, "PBEsol": 1.52, "RPBE": 1.36}, "log10_of_the_hop's_rate_per_s": {"100 °C": {"r²SCAN": 10.0, "PBEsol": 10.4, "RPBE": 10.5, "spread": 0.5}, "400 °C": {"r²SCAN": 11.6, "PBEsol": 11.8, "RPBE": 11.8, "spread": 0.2}}, "in_r²SCAN": {"with_no_vacancy": {"distance_from_the_site_Å": 0.3, "neighbours": {"Ru": {"count": 6, "shortest_Å": 2.35, "mean_Å": 2.51}, "Ta": {"count": 4, "shortest_Å": 2.49, "mean_Å": 2.65}}, "charge_e": null, "moment_μB": 0.0}, "at_the_start": {"neighbours": {"Ru": {"count": 4, "shortest_Å": 2.34, "mean_Å": 2.4}, "Ta": {"count": 4, "shortest_Å": 2.48, "mean_Å": 2.65}}, "charge_e": null, "moment_μB": 0.0, "atoms_near": "Ru 2.27 -0.31 0.47; Ru -1.69 -1.45 -0.80; Ru -1.09 1.63 1.44; Ru 0.45 -2.41 0.35; Ta -0.80 1.22 -2.01; Ta 0.59 -0.07 2.46; Ta 1.16 -1.46 -1.99; Ta 1.08 2.66 0.09; Ru 1.78 1.07 -2.01; Ta -3.00 1.03 -0.06"}, "at_the_top": {"neighbours": {"Ru": {"count": 3, "shortest_Å": 2.19, "mean_Å": 2.29}, "Ta": {"count": 4, "shortest_Å": 2.47, "mean_Å": 2.73}}, "charge_e": null, "moment_μB": 0.0, "atoms_near": "Ru -0.97 -1.21 -1.55; Ru -0.23 2.09 0.87; Ru 1.26 -2.01 -0.29; Ta 1.53 0.48 1.88; Ta -2.19 1.46 -0.65; Ta 0.15 1.50 -2.34; Ta -2.05 0.15 2.13; Ru 0.43 -2.16 2.12; Ru 3.06 0.12 -0.15; Ta 2.02 -1.04 -2.57; Ta -3.23 -1.34 -0.50"}, "moving_most_across_the_top": "the guest", "at_the_end": {"neighbours": {"Ru": {"count": 5, "shortest_Å": 2.33, "mean_Å": 2.53}, "Ta": {"count": 4, "shortest_Å": 2.6, "mean_Å": 2.75}}, "charge_e": null, "moment_μB": 0.0}, "jump_Å": 2.46, "neighbours_left_behind": 5, "other_atoms_that_moved_over_1_Å": [], "band": [[0.0, 0.0], [0.3, 0.06], [0.9, 0.21], [1.1, 0.23], [1.6, 0.18], [2.0, 0.09], [2.5, 0.0]], "moved_with_spin": false, "rise_in_the_cell's_pressure_from_start_to_top_GPa": 0.04, "estimated_change_at_a_relaxed_volume_eV": {"barrier": 0.0}}}], "run_times": ["r²SCAN relaxations and elastic bands in our DFT code, for a hop into a vacancy, 3 runs (99 atoms): 30 to 74 s each on one H200.", "searches for lower electronic states, and single points in r²SCAN, PBEsol and RPBE, in our DFT code, 6 runs (99 to 100 atoms): 44 to 164 s each on one H200.", "a search for paths on the learned potential PET-MAD-S 1.6, 4 runs (99 atoms): 574 to 784 s each on 4 vCPUs (AMD EPYC).", "r²SCAN relaxations and elastic bands in our DFT code, for a hop into a vacancy, 5 runs (99 atoms): 30 to 57 s each on one H100.", "searches for lower electronic states, and single points in r²SCAN, PBEsol and RPBE, in our DFT code, 9 runs (99 to 100 atoms): 47 to 178 s each on one H100.", "r²SCAN relaxations in our DFT code, of a guest on the host's site, 4 runs (100 atoms): 285 to 341 s each on 8 vCPUs (AMD EPYC 9755, Intel Xeon 6975P-C).", "r²SCAN relaxation of an element's crystal in our DFT code, 2 runs (2 atoms): 7 to 12 s each on 8 vCPUs (AMD EPYC).", "PBEsol relaxation of an element's crystal in our DFT code, 2 runs (2 atoms): 6 to 9 s each on 8 vCPUs (AMD EPYC).", "RPBE relaxation of an element's crystal in our DFT code, 2 runs (2 atoms): 6 to 8 s each on 8 vCPUs (AMD EPYC)."]}